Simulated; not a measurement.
{"formula": "Ti3CrNi12", "space_group": "P4/mmm", "property": "relaxed structure and formation energy", "method": {"name": "r²SCAN", "program": "dft", "known_error": "On magnetic metals in our tests, it missed measured formation enthalpies by 0.08 eV per atom and volumes by 2% on average. Its competing phases and elements may have used any of our builds. Put on one zero, their energies agreed within 0.13 meV per atom in nine of ten, but about one magnetic run in fifty ended in another state."}, "notes": ["A learned potential took the relaxation's first steps, and DFT finished it. No distortion of lower symmetry was looked for, except any that an order of spins or orbitals brings, so the crystal may be unstable against one.", "The hull is built from a list of measured and predicted phases of these elements, in the same method. Most of those were relaxed by a learned potential and then loosely by DFT, which in a few left the potential's cell as it was.", "In our tests the cohesive energies of 22 transition metals missed by 0.4 eV per atom on average, and a compound carries its elements' errors in proportion.", "The states at the Fermi level are averaged over about 0.1 eV.", "A label such as Ti1 counts that element's sites, in the structure's order.", "Our list of phases has no other structure of this formula, so none was compared.", "r²SCAN puts the magnetic metals Cr, Fe and Co too low in energy beside many of their compounds, so one that has been made can seem unstable, most of all where that element is among its competing phases. In our tests, the formation energies of CoSb, Co₂P, Zr₂Co, HfCo₂, FeGe, FeSi and Cr₃Si lay about 0.1 to 0.2 eV per atom above measured ones, but those of Pt's alloys with Cr or Fe (CrPt₃, FePt, FePt₃ and Fe₃Pt) lay about as far below.", "r²SCAN can give a metal moments that are too large, or that the real one lacks, and can choose the wrong order."], "caution": "Some of these results are doubtful; see the notes after them.", "structure": {"cell": {"a": 3.562, "c": 14.256}, "sites": [["Ti", "1a", 0, 0, 0], ["Ti", "2g", 0, 0, 0.2524], ["Cr", "1b", 0, 0, 0.5], ["Ni", "1c", 0.5, 0.5, 0], ["Ni", "1d", 0.5, 0.5, 0.5], ["Ni", "2h", 0.5, 0.5, 0.2502], ["Ni", "4i", 0, 0.5, 0.1251], ["Ni", "4i", 0, 0.5, 0.3757]], "relaxed_in": "r²SCAN", "before_relaxation": {"source": "a calculated one from the Alexandria database", "space_group": "P4/mmm", "cell": {"a": 3.594, "c": 14.425}, "sites": [["Ti", "1a", 0, 0, 0], ["Ti", "2g", 0, 0, 0.2527], ["Cr", "1b", 0, 0, 0.5], ["Ni", "1c", 0.5, 0.5, 0], ["Ni", "1d", 0.5, 0.5, 0.5], ["Ni", "2h", 0.5, 0.5, 0.2506], ["Ni", "4i", 0, 0.5, 0.1252], ["Ni", "4i", 0, 0.5, 0.3761]]}}, "values": {"formation_energy_eV_per_atom": -0.326, "energy_above_hull_meV_per_atom": 23, "cohesive_energy_eV_per_atom": 4.91, "band_gap_eV": 0.0, "states_at_fermi_level_per_eV_per_atom": 0.57, "unenhanced_sommerfeld_coefficient_mJ_per_K2_per_mol_of_atoms": 1.33, "density_g_per_cm3": 8.26, "volume_Å3_per_atom": 11.31, "magnetic_order": "ferromagnetic", "kind_of_order_is_decided_in_this_method": false, "net_moment_μB_per_formula_unit": 2.6, "dimensions_of_bonding": 3, "is_polar": false, "nearest_neighbours_Å": {"Ti–Ni": 2.5, "Cr–Ni": 2.51, "Ni–Ni": 2.51}, "neighbours": {"Ti1 and Ti2": "12 Ni at 2.50 to 2.54 Å [cuboctahedron]", "Cr": "12 Ni (8 at 2.51 and 4 at 2.52 Å) [cuboctahedron]", "Ni1, Ni3 and Ni4": "4 Ti at 2.52 to 2.54 Å and 8 Ni at 2.52 Å [cuboctahedron]", "Ni2": "8 Ni at 2.51 Å and 4 Cr at 2.52 Å [cuboctahedron]", "Ni5": "2 Ti at 2.50 Å, 2 Cr at 2.51 Å and 8 Ni (2 at 2.51 and 6 at 2.52 Å) [cuboctahedron]"}, "shortest_distances_of_other_pairs_Å": {"Ti–Cr": 3.53, "Ti–Ti": 3.56, "Cr–Cr": 3.56}, "lowest_mixture_of_other_formulas": [{"formula": "TiNi3", "space_group": "P6_3/mmc", "share_of_atoms": 0.75, "formation_energy_eV_per_atom": -0.465, "structure_is_from": "the Materials Project"}, {"formula": "Ni", "share_of_atoms": 0.188}, {"formula": "Cr", "share_of_atoms": 0.062}], "energy_above_that_mixture_meV_per_atom": 23}, "notes_on_the_results": {"notes": ["The formation energy is relative to ω-Ti (lower in r²SCAN than its usual form), antiferromagnetic bcc Cr and ferromagnetic fcc Ni.", "The relaxed crystal is itself among the listed phases, one from Alexandria.", "The magnetic order is undecided, since the lowest states are too close to rank with confidence."]}, "run_times": {"relaxation_and_ground_state": ["The learned potential PET-OMat, first guess at the structure, which DFT may not use (16 atoms): 6 s on 4 vCPUs (Intel Xeon).", "r²SCAN single point, 5 runs (16 atoms): from 21 s (196 k-points, light settings) to 47 s (256 k-points, spin-polarised, light settings) on 4 vCPUs (Intel Xeon), summing to 2.8 min.", "r²SCAN single point, 10 runs (spin-polarised): from 16 s (32 atoms, 100 k-points, light settings) to 3.8 min (64 atoms, 64 k-points, light settings) on 16 vCPUs, summing to 10 min.", "r²SCAN relaxation (16 atoms, 256 k-points, spin-polarised, 6 steps): 23 s on 16 vCPUs (AMD EPYC).", "r²SCAN single point with band energies (16 atoms, 1,352 k-points, bands at 141 k-points, spin-polarised): 66 s on 16 vCPUs (Intel Xeon).", "Together these used 3.3 vCPU-hours."]}}